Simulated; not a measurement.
{"material": "amorphous SiO₂/largely crystalline HfO₂ with an oxide layer of 50% Mg and 50% Y", "family": "dipole layers between amorphous silica and largely crystalline hafnia", "design": {"dopant": "Mg", "codopant": "Y", "share": 50}, "added_cations_1e14_per_cm2": {"Mg": 3.63, "Y": 3.63}, "method": "Learned potentials made this structure. NEP89 quenched the two films, and PET-MAD relaxed them, and then, with every mass set to 25 u, melted the middle of the stack at 5000 K, held it at 3200 K for 4.5 ps, cooled it to 1400 K in 9 ps and then to 100 K, and relaxed it. r²SCAN at 500 eV (PAW, Γ point, dipole correction) then relaxed it for up to 12 steps, towards 0.12 eV/Å. Atoms tagged 0 stayed where the potentials put them, and those tagged 2 moved as one body. The undoped stacks' and crystalline oxides' values were calculated beforehand in the DFT code, with the same PAW files. A threshold shift is the vacuum step of a blank, which is the same stack with a layer of HfO₂, less this stack's.", "check_against_measurements": "This method missed its check: for six elements, differences between mean shifts were 0.32 V off, where 0.25 was allowed and predicting no change gives 0.44. That supports a large change's direction, and not its size. The other quantities are unchecked. Measured with Y alone, in other stacks: −0.14 V for 0.1 nm of its oxide, and −0.22 V for 0.7 nm (Zheng et al., IEEE Transactions on Electron Devices, 2022).", "limits": "There is no silicon channel, gate metal or fixed charge, and the layer was put at the interface by hand. The potentials have no explicit long-range electrostatics. PET-MAD's energies favour large dipoles more than r²SCAN's do, so it probably exaggerates differences between layers. The slab's free faces can set its gap. The melt's height is fixed by an assumed volume for each oxide, which the added thickness mostly repeats.", "note": "This is one small glass. Its step scatters from glass to glass by 0.6 to 1.2 V, depending on the layer, so only the mean of many is a prediction. A state's shares are as the DFT code divides it among the atoms, and another division would give other shares.", "zero_of_the_shifts": "The blank only adds HfO₂ to HfO₂, which should shift nothing, yet its vacuum step lies 0.26 ± 0.05 V from that of the stack with no layer, for an unknown cause. So the zero of these shifts is unsure by about that much, and those from the blank were mostly more negative than the measured ones.", "threshold_shift_of_all_cells_V": {"mean": -0.422, "standard_error": 0.072, "cells": 128, "mean_from_the_stack_with_no_layer": -0.158}, "r2SCAN": {"vacuum_step_hafnia_less_silica_eV": -0.336, "slab_gap_eV": 4.521, "highest_filled_state_shares": {"O": 0.95, "Si": 0.0, "Hf": 0.05, "Y": 0.0, "Mg": 0.0}, "lowest_empty_state_shares": {"O": 0.57, "Si": 0.12, "Hf": 0.28, "Y": 0.01, "Mg": 0.02}, "threshold_shift_V": -1.157, "largest_force_left_eV_per_angstrom": 0.075, "dopants": {"Mg": {"effective_coordination_number": 4.35, "oxygen_bond_angstrom": 2.015, "share_of_its_oxygens_on_Si": 0.87, "share_of_its_oxygens_on_Hf": 0.2}, "Y": {"effective_coordination_number": 4.81, "oxygen_bond_angstrom": 2.27, "share_of_its_oxygens_on_Si": 0.8, "share_of_its_oxygens_on_Hf": 0.25}}, "Si_O_Si_bridges": 36, "oxygens_on_one_Si": 24, "O_O_bonds": 0}, "HSE06_on_that_structure": {"vacuum_step_hafnia_less_silica_eV": -0.48, "slab_gap_eV": 5.588}, "structure_from_the_learned_potentials": {"cell_angstrom": [10.5, 10.5, 29.0], "elements": "O Si Si O O Si Si O O Si O O Si O O O O O Si O O O O O O O O O Si O O Si O O O Si Si O O O Si O O O Si O O Si O O Si Si Si O Si O O O O Si O O Si Si Si O Si Si O O O O Hf Hf O Hf Hf O O O Hf Hf O O O O O O O O O O Hf O O O Hf Hf Hf O O O O O O Hf O Hf O O O O O O O O O Hf Hf Hf O O O Hf O O O Hf O O Hf Hf Hf O O Hf O O Hf O O Hf O Hf O Y Y O Mg O O O Y O Mg O O Y Mg Mg O O", "tags": "100010111110100100110000101010101110111100001000010111000110101000100110121112112212122212122221121221112221121211222221211111121211212222111122111111111111111111", "positions_angstrom": [[10.263, 0.04, 10.228], [2.773, 7.508, 6.327], [5.548, 6.995, 7.132], [3.584, 1.217, 8.072], [2.698, 0.51, 10.583], [3.217, 6.475, 8.838], [10.471, 4.784, 10.788], [2.909, 5.392, 12.752], [4.47, 9.71, 9.473], [4.026, 1.169, 15.179], [8.38, 2.457, 9.469], [2.497, 7.604, 7.927], [8.97, 1.629, 13.549], [8.548, 8.969, 6.17], [0.393, 4.509, 6.906], [6.616, 8.287, 11.064], [6.854, 7.806, 7.643], [10.115, 5.268, 9.269], [3.938, 0.739, 9.558], [4.825, 2.63, 15.323], [9.142, 8.653, 8.74], [6.147, 5.694, 6.37], [2.276, 0.732, 5.94], [8.913, 0.657, 7.707], [0.462, 6.113, 11.647], [10.33, 0.14, 5.562], [9.584, 8.302, 12.019], [8.212, 4.478, 7.613], [0.493, 7.781, 11.525], [4.796, 1.503, 5.79], [9.04, 4.277, 11.399], [2.027, 4.667, 6.86], [3.2, 6.813, 10.438], [8.619, 3.039, 14.193], [4.867, 1.99, 10.055], [0.05, 9.358, 9.16], [5.326, 3.531, 9.844], [0.086, 1.393, 13.426], [6.246, 7.456, 18.821], [1.72, 8.455, 12.32], [6.69, 4.342, 7.07], [7.545, 0.778, 5.446], [4.416, 7.71, 6.175], [2.776, 3.269, 6.45], [5.944, 3.492, 16.142], [5.593, 3.934, 8.213], [2.401, 5.958, 5.892], [9.656, 5.201, 7.722], [9.346, 6.672, 7.111], [6.663, 4.815, 15.491], [8.824, 0.057, 6.175], [3.917, 5.733, 11.592], [5.7, 7.981, 12.38], [0.878, 8.194, 9.955], [1.202, 10.078, 6.267], [2.55, 5.073, 8.348], [4.798, 6.534, 8.492], [6.716, 8.466, 13.559], [4.261, 4.539, 10.522], [6.364, 1.635, 6.203], [6.61, 3.656, 10.831], [6.475, 1.238, 7.785], [8.094, 3.062, 10.958], [3.366, 1.736, 6.557], [7.773, 1.135, 8.769], [0.888, 9.844, 7.858], [1.901, 4.325, 16.682], [8.456, 7.984, 7.435], [6.737, 3.186, 5.958], [4.955, 7.328, 16.335], [7.369, 0.037, 9.855], [1.851, 8.677, 5.674], [4.386, 3.672, 19.237], [4.488, 2.182, 23.128], [5.286, 4.3, 17.462], [8.059, 3.835, 19.417], [2.764, 0.706, 18.303], [2.737, 1.034, 23.552], [3.907, 9.493, 17.692], [8.229, 9.959, 17.607], [2.735, 10.1, 22.025], [6.24, 10.098, 22.023], [8.267, 4.982, 17.712], [4.487, 3.435, 21.546], [9.534, 7.475, 19.073], [6.24, 8.725, 23.493], [9.738, 8.724, 23.504], [7.998, 8.687, 21.541], [0.503, 4.617, 17.592], [2.735, 6.286, 23.553], [6.222, 9.808, 19.908], [4.488, 0.71, 21.737], [9.735, 4.844, 22.029], [7.987, 5.963, 21.733], [6.238, 1.033, 23.551], [0.901, 7.495, 17.336], [7.913, 8.8, 19.27], [4.487, 7.433, 23.125], [3.002, 7.705, 16.775], [0.979, 8.687, 21.541], [7.99, 3.437, 21.544], [8.754, 2.126, 18.985], [1.55, 3.698, 15.238], [5.118, 10.494, 15.256], [0.986, 0.714, 21.736], [2.734, 4.846, 22.031], [4.486, 5.96, 21.738], [1.059, 3.68, 19.388], [6.195, 4.45, 19.898], [6.239, 3.475, 23.499], [8.224, 0.269, 14.028], [7.99, 0.714, 21.733], [2.735, 9.887, 19.938], [9.712, 9.929, 19.841], [0.986, 3.435, 21.549], [2.733, 8.726, 23.493], [6.237, 6.285, 23.552], [7.99, 2.18, 23.127], [6.237, 4.847, 22.028], [0.934, 8.49, 19.225], [4.488, 8.685, 21.541], [4.269, 1.773, 19.076], [2.74, 4.62, 19.975], [9.801, 0.724, 18.072], [2.617, 5.715, 16.259], [9.81, 4.617, 19.952], [7.227, 2.62, 16.624], [7.989, 7.433, 23.124], [9.892, 5.478, 15.429], [9.733, 3.472, 23.503], [8.944, 3.62, 16.02], [4.541, 8.635, 19.407], [0.984, 7.434, 23.126], [2.68, 3.48, 17.816], [9.734, 6.281, 23.554], [9.738, 10.095, 22.027], [9.737, 1.03, 23.554], [0.985, 5.961, 21.738], [6.397, 6.24, 17.012], [4.359, 8.882, 12.379], [0.998, 9.988, 17.883], [9.692, 6.488, 17.171], [2.737, 3.475, 23.504], [0.986, 2.18, 23.131], [5.248, 6.417, 12.204], [6.984, 9.496, 15.481], [0.952, 1.47, 11.371], [1.044, 1.761, 18.989], [6.227, 9.046, 9.404], [2.957, 0.889, 13.94], [8.416, 1.768, 11.951], [10.072, 1.936, 16.39], [8.085, 9.709, 11.907], [2.859, 7.477, 18.973], [1.286, 1.746, 15.05], [7.955, 7.44, 16.541], [0.952, 3.529, 10.854], [1.54, 5.955, 14.243], [3.089, 8.925, 10.852], [2.969, 9.338, 13.667], [2.345, 8.02, 14.958], [2.845, 1.18, 16.345]]}, "structure_after_r2SCAN": {"cell_angstrom": [10.5, 10.5, 29.0], "elements": "O Si Si O O Si Si O O Si O O Si O O O O O Si O O O O O O O O O Si O O Si O O O Si Si O O O Si O O O Si O O Si O O Si Si Si O Si O O O O Si O O Si Si Si O Si Si O O O O Hf Hf O Hf Hf O O O Hf Hf O O O O O O O O O O Hf O O O Hf Hf Hf O O O O O O Hf O Hf O O O O O O O O O Hf Hf Hf O O O Hf O O O Hf O O Hf Hf Hf O O Hf O O Hf O O Hf O Hf O Y Y O Mg O O O Y O Mg O O Y Mg Mg O O", "tags": "100010111110100100110000101010101110111100001000010111000110101000100110121112112212122212122221121221112221121211222221211111121211212222111122111111111111111111", "positions_angstrom": [[10.334, 0.014, 10.271], [2.773, 7.508, 6.327], [5.548, 6.995, 7.132], [3.584, 1.217, 8.072], [2.755, 0.448, 10.53], [3.217, 6.475, 8.838], [10.459, 4.734, 10.775], [2.855, 5.373, 12.739], [4.526, 9.688, 9.395], [3.609, 1.18, 14.816], [8.327, 2.481, 9.446], [2.497, 7.604, 7.927], [8.667, 1.65, 13.458], [8.548, 8.969, 6.17], [0.393, 4.509, 6.906], [6.648, 8.215, 11.0], [6.854, 7.806, 7.643], [10.115, 5.268, 9.269], [3.993, 0.711, 9.529], [4.501, 2.55, 15.044], [9.142, 8.653, 8.74], [6.147, 5.694, 6.37], [2.276, 0.732, 5.94], [8.913, 0.657, 7.707], [0.438, 6.088, 11.631], [10.33, 0.14, 5.562], [9.574, 8.256, 12.005], [8.212, 4.478, 7.613], [0.476, 7.773, 11.456], [4.796, 1.503, 5.79], [9.024, 4.247, 11.379], [2.027, 4.667, 6.86], [3.179, 6.783, 10.429], [8.457, 3.099, 14.075], [4.925, 1.963, 10.04], [0.05, 9.358, 9.16], [5.293, 3.533, 9.825], [-0.255, 1.278, 13.285], [5.819, 7.488, 18.571], [1.716, 8.477, 12.186], [6.69, 4.342, 7.07], [7.545, 0.778, 5.446], [4.416, 7.71, 6.175], [2.776, 3.269, 6.45], [5.55, 3.528, 15.842], [5.593, 3.934, 8.213], [2.401, 5.958, 5.892], [9.656, 5.201, 7.722], [9.346, 6.672, 7.111], [6.039, 4.921, 15.163], [8.824, 0.057, 6.175], [3.868, 5.676, 11.573], [5.69, 7.893, 12.278], [0.831, 8.114, 9.875], [1.202, 10.078, 6.267], [2.55, 5.073, 8.348], [4.798, 6.534, 8.492], [6.647, 8.397, 13.491], [4.163, 4.468, 10.5], [6.364, 1.635, 6.203], [6.575, 3.791, 10.768], [6.475, 1.238, 7.785], [8.008, 3.099, 10.922], [3.366, 1.736, 6.557], [7.773, 1.135, 8.769], [0.888, 9.844, 7.858], [1.472, 4.273, 16.451], [8.456, 7.984, 7.435], [6.737, 3.186, 5.958], [4.5, 7.339, 16.116], [7.397, 0.012, 9.834], [1.851, 8.677, 5.674], [3.949, 3.648, 18.984], [4.037, 2.209, 22.856], [4.881, 4.239, 17.211], [7.629, 3.921, 19.155], [2.36, 0.713, 18.013], [2.286, 1.06, 23.28], [3.492, 9.493, 17.434], [7.79, 10.002, 17.372], [2.284, 10.126, 21.753], [5.789, 10.124, 21.751], [7.832, 5.055, 17.435], [4.036, 3.462, 21.274], [9.085, 7.52, 18.826], [5.789, 8.752, 23.221], [9.287, 8.751, 23.232], [7.547, 8.714, 21.269], [0.021, 4.484, 17.303], [2.284, 6.313, 23.281], [5.781, 9.847, 19.642], [4.037, 0.737, 21.465], [9.284, 4.871, 21.757], [7.536, 5.989, 21.461], [5.787, 1.06, 23.279], [0.476, 7.466, 17.14], [7.464, 8.811, 19.025], [4.036, 7.459, 22.853], [2.554, 7.683, 16.588], [0.528, 8.713, 21.269], [7.539, 3.464, 21.272], [8.472, 2.322, 18.548], [1.14, 3.681, 14.99], [4.541, 10.354, 14.796], [0.535, 0.74, 21.464], [2.283, 4.872, 21.759], [4.035, 5.986, 21.466], [0.586, 3.622, 19.148], [5.743, 4.487, 19.629], [5.788, 3.501, 23.227], [7.874, 0.321, 13.965], [7.538, 0.74, 21.461], [2.295, 9.929, 19.662], [9.271, 9.976, 19.587], [0.535, 3.462, 21.277], [2.282, 8.752, 23.221], [5.786, 6.311, 23.28], [7.538, 2.207, 22.854], [5.786, 4.873, 21.756], [0.512, 8.499, 18.997], [4.037, 8.712, 21.269], [3.871, 1.751, 18.803], [2.269, 4.593, 19.685], [9.42, 0.697, 17.848], [2.202, 5.674, 16.122], [9.378, 4.682, 19.685], [6.898, 2.737, 16.287], [7.538, 7.459, 22.852], [9.537, 5.521, 15.223], [9.282, 3.499, 23.231], [8.747, 3.596, 15.93], [4.131, 8.652, 19.162], [0.533, 7.46, 22.854], [2.231, 3.382, 17.561], [9.283, 6.308, 23.281], [9.286, 10.121, 21.754], [9.286, 1.056, 23.282], [0.534, 5.988, 21.465], [5.954, 6.242, 16.711], [4.345, 8.784, 12.267], [0.588, 9.961, 17.604], [9.224, 6.558, 16.887], [2.286, 3.502, 23.232], [0.535, 2.206, 22.859], [5.241, 6.328, 12.123], [6.582, 9.545, 15.316], [1.124, 1.42, 11.53], [0.645, 1.704, 18.779], [6.272, 9.026, 9.362], [2.565, 1.035, 13.531], [8.085, 1.787, 11.9], [9.785, 1.836, 16.159], [8.077, 9.677, 11.876], [2.428, 7.502, 18.78], [0.878, 1.71, 14.868], [7.497, 7.506, 16.288], [0.941, 3.484, 10.902], [1.26, 5.924, 14.018], [3.095, 8.909, 10.761], [2.981, 9.245, 13.604], [1.969, 7.984, 14.761], [2.458, 1.123, 16.001]]}, "run_times": ["melt and quench of 2 cells with the learned potential PET-MAD, 64 runs (162 atoms): 3,751 to 5,517 s each on 4 vCPUs (AMD EPYC).", "r²SCAN relaxation, 128 runs (162 atoms): 134 to 1,151 s each on 16 vCPUs (AMD EPYC, Intel Xeon).", "HSE06 single point, 4 runs (162 atoms): 426 to 586 s each on 16 vCPUs (AMD EPYC)."]}